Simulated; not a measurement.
{"material": "amorphous Hf₅₃Al₃₄Sr₁₃ oxynitride with 46% N", "nominal_atomic_percent": {"Al": 14.27, "Hf": 22.25, "N": 26.69, "O": 31.33, "Sr": 5.46}, "how_its_cells_were_made": "The learned potential PET-MAD-S 1.6 cooled 6 melts of about 98 atoms (starting temperature 4300 to 4500 K) at 94 to 99 K/ps, with its pressure corrected to DFT's, to 45% of their starting temperature, and then to 300 K in a few ps. VASP, in r²SCAN+rVV10 without spin, then relaxed each glass's atoms and volume at 0 K. Springs kept the hot anions from pairing. So fast a quench leaves more disorder than a real glass has, and the composition may really crystallise or unmix.", "cell": "Number 1 of 6. One cell's values scatter about the glass's.", "atoms_in_the_cell": {"Al": 14, "Hf": 22, "N": 26, "O": 31, "Sr": 5}, "structure": {"method": "A learned potential's quench, last relaxed in r²SCAN+rVV10 by our DFT code.", "cubic_cell_side_angstrom": 10.975, "positions_angstrom": {"Al": [[10.41, 4.82, 1.67], [0.34, 1.47, 8.86], [2.8, 8.81, 0.57], [9.54, 10.49, 9.57], [2.65, 1.2, 6.41], [6.46, 10.67, 8.38], [8.47, 1.38, 7.31], [7.15, 5.98, 9.68], [3.98, 6.81, 5.22], [10.96, 7.79, 2.09], [8.64, 3.21, 9.79], [7.61, 3.88, 1.26], [3.51, 0.3, 2.18], [10.73, 3.35, 7.21]], "Hf": [[3.99, 3.22, 1.26], [10.87, 0.95, 5.63], [3.25, 9.07, 7.92], [9.02, 3.0, 4.1], [6.43, 0.41, 4.7], [9.47, 10.09, 3.36], [3.5, 0.71, 9.78], [5.39, 8.38, 10.28], [1.43, 2.21, 3.31], [10.08, 1.43, 1.17], [0.97, 3.9, 10.29], [3.54, 5.71, 9.72], [2.88, 3.81, 7.31], [5.69, 2.49, 7.64], [0.32, 7.3, 10.02], [10.32, 9.14, 7.04], [9.31, 6.13, 7.07], [8.39, 8.81, 0.6], [2.49, 6.25, 1.87], [5.75, 5.53, 7.18], [1.53, 6.57, 7.2], [0.08, 5.5, 4.62]], "N": [[0.57, 5.99, 2.61], [7.43, 9.88, 3.97], [1.84, 0.88, 4.8], [9.12, 7.99, 2.24], [3.5, 9.76, 10.17], [10.15, 1.3, 3.41], [1.41, 7.7, 0.83], [4.58, 4.07, 8.55], [8.52, 2.39, 0.47], [3.4, 5.48, 6.34], [9.97, 8.83, 10.24], [2.55, 7.43, 8.97], [9.43, 2.45, 6.14], [6.84, 0.58, 6.8], [9.98, 0.18, 7.86], [10.37, 3.15, 9.07], [10.73, 7.2, 8.08], [8.85, 4.38, 2.52], [5.81, 3.68, 1.64], [2.84, 4.75, 0.46], [1.16, 2.08, 7.19], [4.07, 2.33, 6.37], [7.63, 5.68, 8.0], [10.37, 10.03, 5.25], [0.28, 4.96, 6.63], [1.87, 4.92, 8.82]], "O": [[10.7, 5.5, 10.94], [4.78, 0.3, 3.44], [4.04, 7.38, 0.55], [4.22, 1.22, 0.75], [8.9, 10.71, 1.37], [0.31, 3.23, 1.31], [0.31, 9.34, 2.79], [5.4, 0.97, 9.2], [7.7, 2.42, 8.55], [3.07, 0.14, 7.81], [5.73, 6.42, 5.29], [7.76, 10.48, 9.6], [0.22, 3.56, 4.21], [6.39, 3.87, 6.37], [6.26, 9.41, 0.79], [3.57, 6.86, 3.49], [3.13, 3.36, 3.05], [3.76, 8.35, 6.05], [1.06, 7.12, 5.28], [10.7, 0.63, 10.37], [9.13, 5.47, 5.08], [7.24, 7.43, 10.61], [8.82, 7.92, 6.38], [5.46, 9.21, 8.41], [1.94, 1.03, 1.84], [7.76, 4.63, 10.57], [7.23, 2.09, 4.03], [1.91, 2.03, 9.84], [1.38, 9.11, 7.12], [5.42, 6.5, 9.22], [3.25, 9.57, 2.08]], "Sr": [[1.88, 9.29, 4.51], [6.66, 0.84, 0.66], [7.82, 7.26, 4.29], [5.22, 3.76, 4.3], [5.29, 8.73, 2.87]]}}, "density": {"method": "The volume that VASP's r²SCAN+rVV10 gave after the learned potential's quench.", "known_error": "It was 4% from the measured density (root mean square) in 45 oxide glasses and dense films.", "g_per_cm3": 7.04}, "thermal_conductivity": {"method": "Calculated by the harmonic theory of Allen and Feldman, in r²SCAN+rVV10 without spin, by our plane-wave PAW DFT code. That relaxed the cell's atoms again at its volume, to 0.003 eV/Å, and found its force constants by perturbation theory, at 500 eV and Γ. They were interpolated to 4×4×4 wavevectors, with the long-ranged forces of the Born charges. A mode's diffusivity sums its couplings to the others by the heat flux, and we gave that sum's delta function a Gaussian's standard deviation of 1.3 meV, which is four spacings of the lower half of the modes. The modes have Bose–Einstein statistics, and the structure is frozen at every temperature. Anharmonicity, the long free paths of sound waves, any electrons' heat and a film's interfaces are left out.", "known_error": "It usually reads low, and it failed its check on films. For about 55 bulk oxide glasses at room temperature, it gave a median 0.8 of the measured value, and 0.65 to 1.1 for eight in ten. About a quarter of those were measured as diffusivities, which we multiplied by our own heat capacities. For 19 oxide and nitride films the median was 0.8 too, but that range was 0.5 to 1.6, and it predicted the changes between one laboratory's films no better than assuming none. In–Zn and In–Ga–Zn oxides read 0.45 to 0.75, and no oxide of Hf or Zr could be checked. Other temperatures are nearly unchecked, and the cold values can be much lower still, as Si₃N₄'s was at 100 K.", "at_300_k_w_per_m_k": 0.64, "along_x_y_and_z_at_300_k_w_per_m_k": [0.652, 0.644, 0.625], "by_temperature_w_per_m_k": {"100 K": 0.324, "150 K": 0.435, "200 K": 0.523, "250 K": 0.59, "300 K": 0.64, "400 K": 0.706, "500 K": 0.744, "600 K": 0.767}}, "dielectric_response": {"method": "Perturbation theory in r²SCAN+rVV10 by our DFT code, on a shifted 2×2×2 mesh, with the ions' part from the harmonic modes at Γ. One soft mode can dominate that part in a cell.", "known_error": "These weren't themselves checked against measurements. In 356 oxide cells both constants were a median 2% above those of a method in VASP, whose static constant erred by about 25% against measured oxides. That one was 1.6 to 1.8 times too high for five of nine films with much La or Zr, and only 0.4 to 0.6 of the four highest measured constants, those of Nb₂O₅, SrTa₂O₆, LaLuO₃ and a bismuth borate.", "electronic_dielectric_constant": 4.6, "static_dielectric_constant": 14.6, "mean_born_charges_e": {"Al": 2.75, "Hf": 4.37, "N": -2.86, "O": -2.36, "Sr": 2.6}}, "run_times": ["r²SCAN+rVV10 relaxation, perturbation theory with a field and Allen–Feldman sums in our DFT code (98 atoms): 820 s on 16 vCPUs (AMD EPYC)."]}